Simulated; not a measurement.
{"formula": "Sc2TaRu3", "space_group": "Cmmm", "property": "relaxed structure and formation energy", "method": {"name": "r²SCAN", "program": "dft", "known_error": "On alloys and other crystals with few anions or none in our tests, it missed measured formation enthalpies by 0.05 eV per atom and volumes by 1.5% on average. Its competing phases and elements may have used one too. Put on one zero, their energies agreed within 0.13 meV per atom in nine of ten, but about one magnetic run in fifty ended in another state."}, "notes": ["A learned potential took the relaxation's first steps, and DFT finished it. No distortion of lower symmetry was looked for, except any that an order of spins or orbitals brings, so the crystal may be unstable against one.", "The values with spin–orbit coupling rest on a further run, with no atom moved. All the others leave it out.", "The hull is built from a list of measured and predicted phases of these elements, in the same method. Most of those were relaxed by a learned potential and then loosely by DFT, which in a few left the potential's cell as it was.", "In our tests the cohesive energies of 22 transition metals missed by 0.4 eV per atom on average, and a compound carries its elements' errors in proportion.", "The states at the Fermi level are averaged over about 0.1 eV.", "A label such as Ru1 counts that element's sites, in the structure's order."], "structure": {"cell": {"a": 4.519, "b": 13.48, "c": 3.165}, "sites": [["Sc", "4i", 0, 0.3323, 0], ["Ta", "2a", 0, 0, 0], ["Ru", "2c", 0.5, 0, 0.5], ["Ru", "4j", 0, 0.1588, 0.5]], "relaxed_in": "r²SCAN", "before_relaxation": {"source": "a calculated one from the Alexandria database", "space_group": "Cmmm", "cell": {"a": 4.542, "b": 13.531, "c": 3.186}, "sites": [["Sc", "4i", 0, 0.3321, 0], ["Ta", "2a", 0, 0, 0], ["Ru", "2c", 0.5, 0, 0.5], ["Ru", "4j", 0, 0.1591, 0.5]]}}, "values": {"formation_energy_eV_per_atom": -0.68, "energy_above_hull_meV_per_atom": 6, "cohesive_energy_eV_per_atom": 6.5, "band_gap_eV": 0.0, "states_at_fermi_level_per_eV_per_atom": 0.28, "unenhanced_sommerfeld_coefficient_mJ_per_K2_per_mol_of_atoms": 0.65, "density_g_per_cm3": 9.89, "volume_Å3_per_atom": 16.06, "magnetic_order": "none", "formation_energy_with_spin_orbit_eV_per_atom": -0.682, "band_gap_with_spin_orbit_eV": 0.0, "states_at_fermi_level_with_spin_orbit_per_eV_per_atom": 0.28, "dimensions_of_bonding": 3, "is_polar": false, "nearest_neighbours_Å": {"Ta–Ru": 2.66, "Sc–Ru": 2.76}, "neighbours": {"Sc": "8 Ru (6 at 2.76 and 2 at 2.82 Å), 4 Sc (2 at 3.16 and 2 at 3.17 Å) and 2 Ta at 3.20 Å", "Ta": "8 Ru (4 at 2.66 and 4 at 2.76 Å), 2 Ta at 3.16 Å and 4 Sc at 3.20 Å", "Ru1": "4 Ta at 2.76 Å, 4 Sc at 2.76 Å and 6 Ru (4 at 3.11 and 2 at 3.16 Å)", "Ru2": "2 Ta at 2.66 Å, 6 Sc (4 at 2.76 and 2 at 2.82 Å) and 4 Ru (2 at 3.11 and 2 at 3.16 Å)"}, "lowest_mixture_of_other_formulas": [{"formula": "Sc3TaRu4", "space_group": "I4/mmm", "share_of_atoms": 0.667, "formation_energy_eV_per_atom": -0.661, "structure_is_from": "Alexandria"}, {"formula": "ScTaRu2", "space_group": "Fm-3m", "share_of_atoms": 0.333, "formation_energy_eV_per_atom": -0.68, "structure_is_from": "the Materials Project"}], "energy_above_that_mixture_meV_per_atom": -13}, "notes_on_the_results": {"notes": ["The formation energy is relative to hcp Sc (ferromagnetic in r²SCAN, unlike the real metal; the moments lower it by about 40 meV per atom), bcc Ta and hcp Ru.", "The crystal lies 6 meV per atom above another structure of this formula, one built by analogy with a form of Sc₂VRu₃, in space group Cmmm too but with its atoms arranged differently. That structure has a formation energy of −0.687 eV per atom and 16.0 Å³ per atom, and is listed with 12 atoms in its primitive cell. On its own mesh of k-points, that structure's gap is zero in r²SCAN.", "The relaxed crystal is itself among the listed phases, one from Alexandria.", "No lower state came from starting with parallel spins."]}, "run_times": {"relaxation_and_ground_state": ["The learned potential PET-MAD, first guess at the structure, which DFT may not use (6 atoms): 13 s on 4 vCPUs (AMD EPYC).", "r²SCAN single point, 5 runs (6 atoms): from 12 s (336 k-points, light settings) to 24 s (936 k-points) on 4 vCPUs (AMD EPYC), summing to 85 s.", "r²SCAN relaxation (6 atoms, 384 k-points, 6 steps): 26 s on 4 vCPUs (AMD EPYC).", "r²SCAN single point with band energies (6 atoms, 432 k-points, bands at 359 k-points): 11 s on 16 vCPUs (AMD EPYC).", "r²SCAN single point with density of states (6 atoms, 243 k-points, 1,944-point k-mesh for the density of states): 18 s on 4 vCPUs (AMD EPYC).", "r²SCAN+SOC single point with density of states (6 atoms, 243 k-points, 1,944-point k-mesh for the density of states): 21 s on 16 vCPUs (AMD EPYC).", "Together these used 18 vCPU-minutes."]}}